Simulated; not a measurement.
{"formula": "CaHfZn17", "space_group": "R3m", "property": "orbital make-up of the electronic states", "method": {"name": "r²SCAN, with Löwdin's projections of the states", "program": "our DFT code", "known_error": "In our tests on 61 crystals, our DFT code and VASP agreed within 0.05 eV on a centre and 1 point on a share nine times in ten, but another choice of orbitals often changes a share by 10 to 60% of itself, and typically moves a centre by 0.1 eV, or by 0.3 for an early metal's d and 0.7 for a metal's p."}, "notes": ["Our DFT code projects the states on free atoms' orbitals, made orthogonal by Löwdin's method, and our own script averages over energy, so counts and shares are approximate.", "A shell's centre is the mean energy of the middle 80% of its filled states, over all its element's atoms, and its marks are the means around their 10% and 90% points. Its count includes its share of the bonds, so a formally empty shell has one too.", "In our tests against measurement (in arXiv:1505.05245 and arXiv:2007.11150), r²SCAN put the d states of Zn and Cd 1.6 to 3.2 eV too high.", "Energies are from the Fermi level, and states are counted down to −17 eV. A shell may have gaps between its marks, so its centre is a mean and needn't be a level. Weight in a distant band can pull a mark far out, and the centre too.", "Densities of states are of both spins, and are converged to about 5%, except beside narrow peaks and in dips. Those at the Fermi level are averaged over about 0.1 eV, so beside a steep edge they take in its tail.", "The empty d shell of Ca is projected on for the shares, and not for the counts.", "The d shell of Ca is wide enough to take in part of the neighbours' states, so its weight at the Fermi level can be too high.", "These states are calculated without spin–orbit coupling, which would split Hf 5d."], "caution": "Some of these results are doubtful; see the notes after them.", "values": {"filled_shells": {"Hf 5d": {"electrons_per_atom": 3.9, "centre_eV": -2.03, "lower_mark_eV": -6.3, "upper_mark_eV": -0.4}, "Zn 3d": {"electrons_per_atom": 10.0, "centre_eV": -7.88, "lower_mark_eV": -8.6, "upper_mark_eV": -7.3}}, "states_at_the_fermi_level_per_eV_per_atom": 0.23, "mean_states_per_eV_per_atom_in_ranges_from_the_fermi_level": {"−1.5 to 0 eV": 0.3, "−0.3 to 0 eV": 0.25, "0 to 0.3 eV": 0.19, "0 to 1.5 eV": 0.23}, "shares_at_the_fermi_level_percent": {"Hf 5d": 18, "Ca 3d": 13, "Zn 3d": 2, "the rest": 66}, "states_at_the_fermi_level_per_eV_per_atom_of_its_element": {"Ca 3d": 0.56, "Hf 5d": 0.82, "Zn 3d": 0.006}}, "structure": {"cell": {"a": 8.781, "c": 12.913}, "sites": [["Ca", "3a", 0, 0, 0.0001], ["Hf", "3a", 0, 0, 0.3326], ["Zn", "3a", 0, 0, 0.5596], ["Zn", "3a", 0, 0, 0.7597], ["Zn", "9b", 0.167, 0.833, 0.1485], ["Zn", "9b", 0.1695, 0.8305, 0.4983], ["Zn", "9b", 0.1768, 0.8232, 0.8442], ["Zn", "18c", 0.035, 0.3655, 0.3307]], "relaxed_in": "r²SCAN", "starting_structure": "a calculated one from the Alexandria database"}, "ground_state": {"method": "r²SCAN", "program": "our DFT code", "energy_above_hull_meV_per_atom": 32, "magnetic_order": "none"}, "notes_on_the_results": {"notes": ["Within 1.5 eV of the Fermi level the density of states, per eV and atom and averaged over about 0.1 eV, is highest (0.39) at −1.40 eV. Within 1.5 eV of the Fermi level it is lowest (0.17) at +0.65 eV.", "The rest of the states lies in shells that aren't named, such as most elements' outer s, or in no orbital, as between the atoms. At the Fermi level it is so large that the named shells are a poor description. Most metals' empty p shells aren't projected on, so their neighbours' counts and shares take in part of that weight."]}, "run_times": {"this_property": ["Our DFT code, r²SCAN single point with density of states, 2 runs (19 atoms, 6×6×6 k-mesh, 10×10×10 k-mesh for the density of states): 60 s to 2.0 min each on 16 vCPUs.", "Of these, the runs added for the analysis of the shells (methods run: r²SCAN) used 16 vCPU-minutes.", "Of these, the runs added for the analysis of the Fermi level (methods run: r²SCAN) used 33 vCPU-minutes.", "A calculation may also rest on runs that weren't added for it."]}}